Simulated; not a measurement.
{"material": "rutile TiO₂, as a (101) film strained 50% of the way to the lattice of RhO₂", "wanted": "its permittivity, soft modes and gap, as a capacitor's dielectric", "series": ["rutile TiO₂, as a (hkl) film strained 50% of the way to the lattice of RhO₂: the film's plane changes", "rutile TiO₂, as a (101) film strained 50% of the way to the lattice of an electrode: the electrode changes", "rutile TiO₂, as a (101) film strained towards the lattice of RhO₂: the share of the misfit changes"], "method": "Plane-wave PAW DFT in VASP 6.6.1 (a patched build, r10), at 0 K and without spin, in a neutral periodic cell, Ti₈O₁₆. It has a cutoff of 600 eV, mostly the GW potentials, a correction for Pulay stress, and 16 k-points, moved a quarter of a step off Γ. The learned potential PET-MAD searched for distortions from 33 shaken starts, and PBEsol relaxed its lowest minimum. Each functional relaxed the atoms and the lattice itself, and went on downhill wherever a vibration at Γ was unstable, alone or with a strain, whose stiffness was taken from the learned potential. So only distortions with this cell's period were tried. The film is a bulk cell with no surfaces, which can stretch and shear out of its plane. Its strain is counted from the stress-free cell's lattice in the same functional, made tetragonal at its own volume, and is positive in tension. The electrode gives only its lattice, which is relaxed in that functional without spin. The misfit is between the two crystals' lattices, each averaged to its ideal phase's symmetry. Force constants are by central differences: along all 69 directions in PBEsol, and along the soft and polar ones (14 in r²SCAN+rVV10 and 14 in the LDA) in the others, with PBEsol's between the rest. Optical permittivities and Born charges are by perturbation theory, which VASP doesn't have for meta-GGAs. So each permittivity that is labelled r²SCAN+rVV10 has that functional's structure and forces, but PBEsol's optical part and Born charges on that structure. For fields of 1 MV/cm, the atoms are relaxed at fixed strain under the field's forces on their zero-field Born charges, with the symmetry that the field leaves. Gaps are on a finer mesh through Γ. A hybrid's is for the r²SCAN+rVV10 structure, as PBEsol's gap there plus the hybrid's change from it on a coarse mesh. The dielectric-dependent hybrid is PBE0 with its share of exact exchange set to 1 over PBEsol's mean optical permittivity there.", "definitions": "Permittivities are relative and at fixed strain, for one domain with classical ions at 0 K, and have no part from moving walls, hopping defects or carriers. a, b and c are the conventional axes of the ideal rutile structure, as this cell deforms them. Where it shears them, values along a, b and c are along the three perpendicular directions that lie nearest to them. A mean is a third of the trace. A numerical range is for every force constant being 0.1 eV/Å² stiffer or softer, and a permittivity is given as over a value where a direction that carries a dipole is too flat to resolve. The permittivity between two fields is the change in electric displacement over the change in field, each applied to the relaxed cell. An axis's soft mode is the lowest transverse vibration that gives at least a tenth of the ions' permittivity along it, or else the one that gives most. Where several give about a tenth, a slight change in the forces can change which that is. Even with no strain, a film's plane can split equal vibrations, and so their share. A negative frequency is an imaginary one. A polar distortion is one that allows a polarisation which the ions on their ideal sites wouldn't, and may be only a dopant's off-centring. Shifts are from the nearest ideal sites, less the anions' mean shift. Their polarisation has no part from the electrons, and includes that of the atoms that move around a dopant or vacancy, which isn't ferroelectricity. Space groups hold within 0.012 Å, and coordinations are Hoppe's effective ones. A cell's framework is the bonds of the cations on Ti's sites, up to 1.3 times each one's mean length. The cell counts as its phase while it keeps most of the ideal framework's bonds, gains few others, and keeps roughly its shape, so it may be tilted, distorted, or rebuilt around a dopant.", "known_errors": ["Against measurements, where the first method is judged by marks that were set beforehand. In these checks alone, a cell with any polar distortion counts as having a 1/ε of 0, since none of the measured crystals is ferroelectric.", "1/ε of rutile, anatase, SnO₂ and GeO₂ at room temperature, in r²SCAN+rVV10, PBEsol and the LDA: 7 values are off by a mean 27%, 31% and 21%, or with signs −23%, −31% and −19% (mark 20%). That misses.", "1/ε of rutile, titanates and BaZrO₃ under 50 K, in r²SCAN+rVV10, PBEsol and the LDA: 6 values are off by a mean 32%, 49% and 31%, or with signs −27%, −49% and −2.7% (mark 20%). That misses.", "1/ε between undoped oxides or their axes, in r²SCAN+rVV10, PBEsol and the LDA: 20 changes are off by 23%, 24% and 26% of their mean size (mark 50%); the sign is right in 20, 20 and 20 of 20 (mark 80%). That passes. Scored again afterwards, with each polar cell's own permittivity: 20 changes are off by 24%, 26% and 26% of their mean size; the sign is right in 20, 19 and 20 of 20.", "Anatase's soft mode under strain, with no measurement on strained rutile, in r²SCAN+rVV10, PBEsol and the LDA: 3 changes are off by 113%, 121% and 62% of their mean size (mark 50%); the sign is right in 3, 3 and 3 of 3 (mark 100%). That misses.", "SrTiO₃'s permittivity between ±1 MV/cm at room temperature, from a fit that is probably extrapolated, and which of two directions in rutile a field lowers more, in r²SCAN+rVV10, PBEsol and the LDA: 1 value is off by 39%, 54% and 17%, or with signs 39%, 54% and 17% (mark 30%); the sign is right in 1, 1 and 1 of 1 (mark 100%). That misses.", "Undoped oxides' soft modes at room temperature, in r²SCAN+rVV10, PBEsol and the LDA: 11 values are off by a mean 17%, 27% and 15%, or with signs −14%, −27% and −9% (mark 15%). That misses.", "Lattice constants from rutile to RuO₂, IrO₂ and SnO₂, in r²SCAN+rVV10, PBEsol and the LDA: 6 changes are off by 10%, 17% and 16% of their mean size (mark 20%); the sign is right in 6, 6 and 6 of 6 (mark 100%). That passes.", "Undoped oxides' lattice constants at room temperature, in r²SCAN+rVV10, PBEsol and the LDA: 12 values are off by a mean 0.2%, 0.3% and 1.2%, or with signs −0.2%, −0.3% and −1.2% (mark 0.5%). That passes.", "Undoped oxides' optical permittivity, which for the first method is PBEsol's on its structure, in r²SCAN+rVV10, PBEsol and the LDA: 7 values are off by a mean 15%, 16% and 15%, or with signs 15%, 16% and 15% (mark 10%). That misses.", "Undoped oxides' gaps, mostly optical ones, in HSE06, the dielectric-dependent hybrid, r²SCAN+rVV10, PBEsol and the LDA: 18 values are off by a mean 8%, 6%, 29%, 42% and 40%, or with signs −2.6%, 3.0%, −29%, −42% and −40% (mark 10%); 11 changes are off by 38%, 20%, 38%, 48% and 43% of their mean size (mark 50%); the sign is right in 10, 11, 10, 9 and 10 of 11 (mark 80%). That passes.", "Undoped rutile TiO₂ is much too soft here. Its permittivity in r²SCAN+rVV10 is about 270 along a and 440 along c, against a measured 90 and 167 at room temperature, and 115 and 251 at 4 K (Samara and Peercy). So it probably turns polar too readily with strain or dopants. In PBEsol even the stress-free crystal distorts, by its vibration at (½, ½, ¼), which the real one doesn't.", "A ferroelectric cell's permittivity is that of one frozen domain. So a dopant or strain that makes it more polar can lower it here, and yet raise it at room temperature, by bringing the Curie point nearer. No such permittivity has a check against measurements.", "A finer k-mesh moved a soft mode's force constant by up to 0.1 eV/Å² in rutile, anatase and SrTiO₃, which is about 3% of a permittivity of 100, and 30% of one of 1,000. Equivalent axes can differ by as much. Four cases were repeated whole on finer meshes, which moved their gaps by under 1%.", "In the first 63 repeats in Quantum ESPRESSO, with other potentials, PBEsol's 1/ε differed by a median 3%. Soft crystals differed more: KTaO₃'s permittivity was about 330 here and 2,500 there, and BaO's 109 and 75.", "The learned potential slightly favours polar forms. Of the first 135 cells that were searched again from another seed, two ended lower, by 1 and 4 meV per formula unit. "], "static_permittivity_normal_to_the_film": {"r²SCAN+rVV10": 340, "PBEsol": 770, "LDA": 265}, "static_permittivity_along_a_b_c": {"r²SCAN+rVV10": [240, 196, 338], "PBEsol": [382, 266, 750], "LDA": [188, 152, 266]}, "mean_static_permittivity": {"r²SCAN+rVV10": 258, "PBEsol": 467, "LDA": 202}, "principal_static_permittivities": {"r²SCAN+rVV10": [196, 229, 349], "PBEsol": [266, 338, 800], "LDA": [152, 181, 273]}, "optical_permittivity_along_a_b_c": {"PBEsol on the r²SCAN+rVV10 structure": [7.5, 7.39, 8.81], "PBEsol": [7.46, 7.35, 8.81], "LDA": [7.55, 7.43, 8.83]}, "normal to the film": {"static_permittivity's_numerical_range": {"r²SCAN+rVV10": [318, 366], "PBEsol": [660, 910], "LDA": [252, 280]}, "permittivity_between_fields_of_±1_MV_per_cm": {"r²SCAN+rVV10": 258, "PBEsol": 334, "LDA": 224}, "polarisation_gained_in_each_field_uC_per_cm2": {"r²SCAN+rVV10": [22.77, 22.77], "PBEsol": [29.46, 29.46], "LDA": [19.77, 19.77]}, "energy_stored_in_each_field_J_per_cm3": {"r²SCAN+rVV10": [9.98, 9.98], "PBEsol": [10.4, 10.4], "LDA": [9.06, 9.06]}}, "soft_mode_along_a_b_c_per_cm": {"r²SCAN+rVV10": [114, 130, 114], "PBEsol": [76, 111, 76], "LDA": [129, 147, 129]}, "its_share_of_the_ions'_permittivity": {"r²SCAN+rVV10": [0.63, 0.96, 0.48], "PBEsol": [0.38, 0.94, 0.84], "LDA": [0.71, 0.95, 0.38]}, "the_cell's_lowest_and_highest_optical_vibration_per_cm": {"PBEsol": [26, 806]}, "gap_eV": {"r²SCAN+rVV10": 2.22, "PBEsol": 1.87, "LDA": 1.85, "HSE06": 3.42, "dielectric-dependent hybrid": 3.02}, "dielectric-dependent_hybrid's_share_of_exact_exchange": 0.127, "space_group": {"r²SCAN+rVV10": "P2_1/c", "PBEsol": "P2_1/c", "LDA": "P2_1/c"}, "a_b_c_A": {"r²SCAN+rVV10": [4.593, 4.528, 2.956], "PBEsol": [4.6, 4.53, 2.945], "LDA": [4.562, 4.49, 2.925]}, "angles_deg": {"r²SCAN+rVV10": [90.0, 89.5, 90.0], "PBEsol": [90.0, 89.5, 90.0], "LDA": [90.0, 89.4, 90.0]}, "volume_per_formula_unit_A3": {"r²SCAN+rVV10": 30.74, "PBEsol": 30.69, "LDA": 29.96}, "mean_polar_shift_of_Ti_along_a_b_c_A": {"r²SCAN+rVV10": [0.0, 0.0, 0.0], "PBEsol": [0.0, 0.0, 0.0], "LDA": [0.0, 0.0, 0.0]}, "as_a_film": {"normal_along_a_b_c": [0.54, 0.0, 0.84], "electrode's_a_c_A": {"r²SCAN+rVV10": [4.472, 3.085], "PBEsol": [4.467, 3.08], "LDA": [4.428, 3.061]}, "strain_of_a_c_that_sets_the_plane_percent": {"r²SCAN+rVV10": [-1.22, 2.28], "PBEsol": [-1.37, 2.39], "LDA": [-1.35, 2.43]}, "mean_stress_in_the_plane_GPa": {"r²SCAN+rVV10": -2.6, "PBEsol": -2.8, "LDA": -3.0}, "energy_over_the_stress-free_cell_meV_per_formula_unit": {"r²SCAN+rVV10": 3.7, "PBEsol": 4.5, "LDA": 4.4}}, "what_explains_them_in_r²SCAN+rVV10": {"by_element": {"Ti": {"mean_bond_A": 1.95, "shortest_bond_A": 1.941, "coordination": 6.0, "largest_shift_A": 0.0, "mean_PBEsol_born_charge_along_a_b_c_e": [6.41, 6.27, 7.62]}, "O": {"largest_shift_A": 0.03, "mean_PBEsol_born_charge_along_a_b_c_e": [-3.2, -3.14, -3.81]}}, "framework's_bonds": {"ideal": 48, "lost": 0, "new": 0}, "valence_edge": {"over_the_mean_potential_at_the_oxygen_cores_eV": 122.79, "elements'_shares": {"O": 0.97}}, "conduction_edge": {"over_the_mean_potential_at_the_oxygen_cores_eV": 125.02, "elements'_shares": {"Ti": 0.96}}}, "changes": {"from": "rutile TiO₂, as a (101) film at 0% biaxial strain", "1000 over the static permittivity normal to the film": {"r²SCAN+rVV10": 0.3, "PBEsol": -0.1, "LDA": 0.4, "methods_agree_on_the_sign": "too close to tell"}, "1000 over the mean static permittivity": {"r²SCAN+rVV10": 0.8, "PBEsol": 0.0, "LDA": 0.9, "methods_agree_on_the_sign": "too close to tell"}, "the permittivity between fields of ±1 MV/cm normal to the film": {"r²SCAN+rVV10": -15.0, "PBEsol": -32.0, "LDA": -14.0, "methods_agree_on_the_sign": "yes"}, "the gap, in eV": {"r²SCAN+rVV10": 0.01, "PBEsol": 0.0, "LDA": 0.01, "HSE06": 0.02, "dielectric-dependent hybrid": 0.02, "methods_agree_on_the_sign": "too close to tell"}}, "r²SCAN+rVV10_structure": {"cell_A": [[4.593, 4.528, -0.062], [4.593, -4.528, -0.062], [-4.722, 0.0, -5.849]], "fractional_positions": {"Ti": "0.3750 0.8750 0.7500; 0.1250 0.6250 0.2500; 0.8750 0.3750 0.7500; 0.2500 0.2500 0.5000; 0.6250 0.1250 0.2500; 0.0000 0.0000 0.0000; 0.7500 0.7500 0.5000; 0.5000 0.5000 0.0000", "O": "0.3785 0.1788 0.7494; 0.3715 0.5712 0.7506; 0.0538 0.7535 0.4994; 0.4462 0.7465 0.5006; 0.1215 0.3212 0.2506; 0.1285 0.9288 0.2494; 0.1962 0.4965 0.0006; 0.8715 0.0712 0.7506; 0.8785 0.6788 0.7494; 0.5538 0.2535 0.4994; 0.9462 0.2465 0.5006; 0.6285 0.4288 0.2494; 0.3038 0.0035 0.9994; 0.6962 0.9965 0.0006; 0.6215 0.8212 0.2506; 0.8038 0.5035 0.9994"}}, "notes_on_the_results": {"doubts": ["The functionals differ more than twofold on the static permittivity normal to the film."]}, "run_times": ["a search with the learned potential PET-MAD, 3 runs (12 to 24 atoms): 54 to 89 s each on 16 vCPUs (AMD EPYC).", "PBEsol relaxation in VASP, 7 runs (12 to 24 atoms): 354 to 986 s each on 16 vCPUs (AMD EPYC, Intel Xeon).", "PBEsol forces on displaced atoms in VASP, 10 runs (24 atoms): 512 to 931 s each on 16 vCPUs (AMD EPYC, Intel Xeon).", "r²SCAN+rVV10 relaxation in VASP, 4 runs (12 to 24 atoms): 735 to 1,550 s each on 16 vCPUs (AMD EPYC, Intel Xeon).", "PBEsol permittivity and Born charges by perturbation theory in VASP, 3 runs (24 atoms): 869 to 1,226 s each on 16 vCPUs (AMD EPYC, Intel Xeon).", "r²SCAN+rVV10 forces on displaced atoms in VASP, 5 runs (24 atoms): 627 to 981 s each on 16 vCPUs (AMD EPYC, Intel Xeon).", "r²SCAN+rVV10 relaxation under constant forces in VASP, 2 runs (24 atoms): 1,060 to 1,316 s each on 16 vCPUs (AMD EPYC).", "r²SCAN+rVV10 levels on a fine mesh in VASP (24 atoms): 562 s on 16 vCPUs (AMD EPYC).", "PBEsol relaxation under constant forces in VASP (24 atoms): 345 s on 16 vCPUs (Intel Xeon).", "PBEsol levels on a fine mesh in VASP, 3 runs (24 atoms): 270 to 297 s each on 16 vCPUs (AMD EPYC).", "LDA relaxation in VASP, 3 runs (12 to 24 atoms): 248 to 1,297 s each on 16 vCPUs (AMD EPYC).", "LDA forces on displaced atoms in VASP, 2 runs (24 atoms): 286 to 613 s each on 16 vCPUs (Intel Xeon).", "LDA permittivity and Born charges by perturbation theory in VASP (24 atoms): 921 s on 16 vCPUs (AMD EPYC).", "LDA relaxation under constant forces in VASP (24 atoms): 286 s on 16 vCPUs (AMD EPYC).", "LDA levels on a fine mesh in VASP (24 atoms): 174 s on 16 vCPUs (Intel Xeon).", "HSE06 single point in VASP, 2 runs (24 atoms): 498 to 667 s each on 32 vCPUs (AMD EPYC).", "dielectric-dependent hybrid single point in VASP (24 atoms): 411 s on 32 vCPUs (Intel Xeon)."]}